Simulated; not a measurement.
{"formula": "SmMn(SeO3)2Cl", "space_group": "P-1", "property": "phonon spectrum", "method": {"name": "harmonic phonons by finite displacements in r²SCAN+U", "program": "Our DFT code for the forces and phonopy 4.13 for the interpolation, with our own scripts for the force constants and sums", "known_error": "In our tests of r²SCAN on magnetic insulators, mostly with a U, the highest optical frequency at Γ, without any longitudinal shift, was typically 1% from the measured one and at worst 35% (17 crystals), and the entropy, which lacks the spins' part, up to 22% too low (4)."}, "notes": ["The force constants are from frozen waves at 8 distinct wavevectors, on a superlattice that is at least 14 Å across.", "The LO–TO splitting is from Born charges and ε∞ found by perturbation theory in our DFT code with PBEsol+U, on the crystal as relaxed in PBEsol+U, with a U of 3.9 eV on Mn, so the longitudinal modes and the highest frequency are less sure than the rest.", "The sums over the modes are given whether or not the crystal survives to each temperature, and leave out anharmonicity, thermal expansion and the spins' part.", "The sums also lack the part of the 4f electrons that are held in the core.", "An instability between the calculated wavevectors could be missed, as could a weak one to a uniform strain.", "The Debye temperature is that of a Debye spectrum with the same mean frequency, and can lie far from the usual one, which rests on the sound waves.", "The dispersion's lines are in the reciprocal axes of the conventional cell, and run from Γ up to the wave that doubles the primitive cell. A point with * is interpolated, which is least sure for the lowest branches, and can make a real mode imaginary. At ζ = 0 the longitudinal modes have their shift for that direction.", "Wavevectors q are in the reciprocal axes of the conventional cell.", "Our tests of these vibrations against measurement had no crystal with a partly filled 4f shell in the core.", "The remaining notes are on the crystal's structure and ground state.", "Sm is calculated as trivalent, with its 4f electrons held in the core, so their moment and levels are left out. Its PAW file is pslibrary's, regenerated with an added f projector that was set by agreement with VASP.", "Sm's empty 4f level may really lie below the conduction band, and narrow the gap.", "In our tests on oxides of divalent Mn or Ni, the gap in r²SCAN with a U was mostly too narrow, by up to 1.8 eV.", "r²SCAN+U can choose the wrong magnetic order, or give one to a crystal that really has none."], "caution": "The crystal's structure or ground state is in some doubt; see the notes after the results.", "values": {"has_imaginary_modes": false, "highest_frequency_cm-1": 861, "optical_frequencies_at_gamma_cm-1": [65, 78, 86, 87, 95, 100, 100, 109, 115, 119, 122, 128, 139, 145, 149, 151, 156, 156, 160, 161, 170, 172, 174, 177, 183, 184, 191, 192, 204, 205, 210, 225, 240, 259, 265, 286, 286, 296, 316, 349, 366, 383, 384, 416, 418, 445, 448, 484, 495, 515, 532, 696, 702, 706, 714, 721, 727, 757, 772, 798, 804, 831, 861], "frequencies_at_zone_boundary_cm-1": {"q = (0, 1/2, 0)": [35, 49, 60, 61, 75, 81, 85, 98, 102, 104, 108, 115, 120, 128, 128, 129, 134, 136, 138, 148, 156, 161, 169, 170, 176, 178, 182, 186, 189, 194, 198, 204, 209, 216, 218, 259, 262, 264, 274, 284, 313, 317, 348, 365, 381, 384, 414, 423, 448, 464, 490, 502, 513, 545, 699, 702, 708, 708, 733, 752, 760, 773, 801, 805, 838, 861], "q = (0, 0, 1/2)": [40, 49, 51, 62, 69, 85, 86, 91, 94, 104, 111, 117, 124, 128, 131, 135, 144, 145, 153, 154, 155, 159, 163, 167, 169, 174, 181, 183, 190, 193, 200, 204, 208, 221, 235, 250, 255, 260, 276, 295, 296, 317, 355, 363, 381, 386, 419, 421, 448, 448, 495, 502, 517, 540, 700, 707, 714, 718, 723, 757, 763, 770, 802, 805, 834, 861], "q = (1/2, 0, 0)": [41, 45, 73, 76, 83, 86, 88, 95, 98, 102, 113, 114, 117, 123, 124, 138, 144, 144, 150, 150, 156, 161, 162, 169, 173, 178, 182, 184, 188, 192, 198, 201, 208, 213, 227, 252, 260, 267, 275, 293, 315, 319, 351, 368, 385, 396, 413, 422, 446, 456, 495, 498, 512, 523, 700, 703, 714, 723, 725, 753, 775, 784, 802, 804, 840, 847], "q = (1/2, 1/2, 1/2)": [46, 54, 65, 67, 72, 86, 86, 91, 107, 108, 108, 114, 128, 129, 135, 136, 136, 141, 143, 146, 158, 160, 162, 169, 169, 179, 184, 185, 192, 195, 195, 198, 203, 206, 234, 251, 254, 280, 282, 283, 301, 316, 360, 364, 380, 388, 414, 427, 450, 459, 485, 496, 515, 536, 705, 706, 712, 719, 725, 754, 767, 788, 800, 808, 837, 850], "q = (1/2, 0, 1/2)": [46, 50, 65, 73, 81, 87, 88, 95, 103, 108, 113, 118, 120, 125, 129, 130, 142, 142, 151, 156, 157, 158, 163, 165, 172, 173, 177, 182, 187, 190, 196, 202, 208, 215, 235, 257, 260, 263, 264, 291, 315, 317, 355, 365, 384, 390, 417, 424, 448, 458, 490, 502, 512, 523, 703, 703, 718, 723, 727, 749, 771, 791, 799, 804, 842, 847], "q = (1/2, 1/2, 0)": [47, 57, 59, 73, 81, 85, 89, 93, 106, 107, 111, 114, 118, 121, 124, 130, 132, 137, 148, 150, 152, 159, 164, 164, 174, 175, 182, 186, 191, 194, 201, 208, 209, 213, 225, 250, 271, 274, 280, 290, 306, 318, 353, 370, 383, 384, 415, 425, 449, 462, 483, 494, 516, 535, 698, 707, 707, 717, 730, 760, 767, 783, 801, 808, 836, 852], "q = (0, 1/2, 1/2)": [51, 59, 63, 65, 70, 81, 86, 89, 94, 99, 103, 105, 115, 124, 139, 141, 142, 149, 152, 153, 156, 163, 165, 168, 169, 175, 179, 182, 187, 193, 194, 198, 211, 215, 230, 250, 258, 270, 271, 284, 308, 315, 353, 361, 379, 388, 416, 422, 448, 466, 488, 504, 513, 542, 701, 703, 717, 718, 726, 742, 760, 770, 801, 804, 839, 861]}, "dispersion_cm-1": {"(ζ, 0, 0)": {"ζ = 0": [0, 0, 0, 66, 78, 86, 88, 95, 100, 101, 109, 117, 119, 126, 128, 139, 147, 149, 151, 156, 160, 160, 165, 170, 172, 175, 178, 183, 189, 191, 204, 204, 205, 213, 230, 240, 260, 265, 286, 293, 311, 316, 351, 366, 384, 395, 416, 418, 445, 448, 491, 495, 515, 532, 702, 702, 714, 720, 721, 757, 765, 772, 803, 804, 832, 861], "ζ = 1/4*": [29, 32, 56, 73, 81, 85, 88, 93, 96, 102, 106, 116, 120, 128, 131, 139, 144, 147, 149, 154, 156, 159, 164, 168, 171, 175, 177, 186, 192, 194, 200, 202, 205, 213, 229, 246, 260, 267, 279, 295, 312, 318, 351, 367, 384, 396, 414, 420, 445, 452, 493, 496, 514, 528, 700, 703, 714, 719, 726, 758, 768, 778, 803, 804, 833, 856], "ζ = 1/2": [41, 45, 73, 76, 83, 86, 88, 95, 98, 102, 113, 114, 117, 123, 124, 138, 144, 144, 150, 150, 156, 161, 162, 169, 173, 178, 182, 184, 188, 192, 198, 201, 208, 213, 227, 252, 260, 267, 275, 293, 315, 319, 351, 368, 385, 396, 413, 422, 446, 456, 495, 498, 512, 523, 700, 703, 714, 723, 725, 753, 775, 784, 802, 804, 840, 847]}, "(0, ζ, 0)": {"ζ = 0": [0, 0, 0, 66, 78, 86, 88, 95, 100, 101, 109, 119, 120, 122, 128, 139, 145, 149, 151, 156, 156, 160, 161, 170, 172, 175, 178, 183, 188, 191, 203, 204, 205, 215, 230, 240, 265, 271, 286, 287, 304, 316, 349, 366, 383, 384, 416, 418, 445, 463, 495, 496, 515, 546, 696, 702, 706, 715, 721, 757, 764, 772, 800, 804, 839, 861], "ζ = 1/4*": [22, 30, 47, 63, 74, 82, 87, 99, 100, 104, 108, 112, 121, 124, 130, 134, 140, 144, 145, 149, 156, 159, 167, 170, 173, 177, 182, 184, 188, 195, 200, 204, 208, 215, 222, 249, 263, 269, 281, 286, 308, 318, 348, 366, 382, 384, 415, 420, 446, 463, 492, 500, 514, 546, 698, 701, 707, 712, 727, 756, 761, 773, 800, 805, 839, 861], "ζ = 1/2": [35, 49, 60, 61, 75, 81, 85, 98, 102, 104, 108, 115, 120, 128, 128, 129, 134, 136, 138, 148, 156, 161, 169, 170, 176, 178, 182, 186, 189, 194, 198, 204, 209, 216, 218, 259, 262, 264, 274, 284, 313, 317, 348, 365, 381, 384, 414, 423, 448, 464, 490, 502, 513, 545, 699, 702, 708, 708, 733, 752, 760, 773, 801, 805, 838, 861]}, "(0, 0, ζ)": {"ζ = 0": [0, 0, 0, 65, 78, 86, 88, 95, 100, 100, 109, 115, 119, 128, 131, 139, 145, 150, 151, 156, 160, 160, 168, 170, 172, 176, 181, 183, 190, 191, 199, 204, 205, 213, 236, 240, 260, 265, 286, 286, 296, 316, 351, 366, 384, 386, 416, 420, 445, 451, 495, 504, 515, 540, 700, 702, 713, 721, 725, 757, 759, 772, 803, 804, 832, 861], "ζ = 1/4*": [24, 28, 43, 61, 74, 86, 89, 93, 95, 102, 110, 117, 124, 126, 133, 139, 144, 146, 151, 153, 158, 162, 165, 168, 171, 173, 181, 184, 189, 193, 201, 202, 207, 218, 235, 244, 257, 265, 279, 292, 296, 317, 353, 365, 382, 386, 418, 420, 445, 450, 495, 503, 516, 540, 700, 705, 714, 719, 724, 757, 761, 771, 803, 805, 833, 861], "ζ = 1/2": [40, 49, 51, 62, 69, 85, 86, 91, 94, 104, 111, 117, 124, 128, 131, 135, 144, 145, 153, 154, 155, 159, 163, 167, 169, 174, 181, 183, 190, 193, 200, 204, 208, 221, 235, 250, 255, 260, 276, 295, 296, 317, 355, 363, 381, 386, 419, 421, 448, 448, 495, 502, 517, 540, 700, 707, 714, 718, 723, 757, 763, 770, 802, 805, 834, 861]}}, "density_of_states": {"bin_width_cm-1": 50, "percent_of_modes": [2, 11, 15, 18, 7, 7, 3, 6, 5, 4, 4, 0, 0, 1, 7, 5, 4, 1]}, "mean_frequency_cm-1": 322, "mean_frequency_by_element_cm-1": {"Sm": 129, "Mn": 166, "Se": 257, "Cl": 155, "O": 430}, "debye_temperature_of_the_mean_frequency_K": 618, "widest_gap_cm-1": 142, "branch_groups": [{"branches": 42, "range_cm-1": [0, 321], "kinetic_energy_percent": {"O": 36, "Se": 21, "Cl": 14, "Sm": 14, "Mn": 14}}, {"branches": 2, "range_cm-1": [348, 370], "kinetic_energy_percent": {"O": 88, "Se": 10}}, {"branches": 2, "range_cm-1": [379, 397], "kinetic_energy_percent": {"O": 85, "Se": 13}}, {"branches": 2, "range_cm-1": [413, 427], "kinetic_energy_percent": {"O": 91}}, {"branches": 2, "range_cm-1": [444, 473], "kinetic_energy_percent": {"O": 86, "Se": 13}}, {"branches": 3, "range_cm-1": [482, 517], "kinetic_energy_percent": {"O": 85, "Se": 14}}, {"branches": 1, "range_cm-1": [523, 554], "kinetic_energy_percent": {"O": 87, "Se": 12}}, {"branches": 5, "range_cm-1": [696, 733], "kinetic_energy_percent": {"O": 83, "Se": 16}}, {"branches": 3, "range_cm-1": [742, 791], "kinetic_energy_percent": {"O": 85, "Se": 15}}, {"branches": 2, "range_cm-1": [798, 808], "kinetic_energy_percent": {"O": 89, "Se": 11}}, {"branches": 2, "range_cm-1": [831, 861], "kinetic_energy_percent": {"O": 91}}], "zero_point_energy_meV_per_atom": 59.9, "vibrational_free_energy_meV_per_atom": {"50 K": 60, "100 K": 57, "200 K": 44, "298 K": 23, "600 K": -79, "1000 K": -271}, "vibrational_entropy_J_per_K_mol_atoms": {"50 K": 2.4, "100 K": 7.6, "200 K": 17.1, "298 K": 24.4, "600 K": 39.6, "1000 K": 51.8}, "isochoric_heat_capacity_J_per_K_mol_atoms": {"50 K": 4.7, "100 K": 10.6, "200 K": 16.7, "298 K": 19.8, "600 K": 23.2, "1000 K": 24.3}, "isochoric_specific_heat_at_298_K_J_per_g_K": 0.439, "mean_on_site_force_constant_N_per_m": {"Sm": 187, "Mn": 108, "Se": 549, "Cl": 55, "O": 230}, "rms_displacement_along_one_axis_at_298_K_Å": {"Sm": 0.085, "Mn": 0.105, "Se": 0.093, "Cl": 0.116, "O": 0.115}, "rms_displacement_along_one_axis_at_0_K_Å": {"Sm": 0.034, "Mn": 0.049, "Se": 0.04, "Cl": 0.059, "O": 0.063}, "rms_displacement_by_axis_at_298_K_Å": {"Sm": {"a": 0.075, "b": 0.087, "c": 0.085}, "Mn": {"a": 0.105, "b": 0.103, "c": 0.098}, "Se": {"a": 0.096, "b": 0.087, "c": 0.099}, "Cl": {"a": 0.118, "b": 0.119, "c": 0.116}, "O": {"a": 0.113, "b": 0.111, "c": 0.114}}}, "structure": {"cell": {"a": 7.019, "b": 7.245, "c": 8.055, "alpha": 86.63, "beta": 71.8, "gamma": 64.28}, "sites": [["Sm", "2i", 0.1812, 0.1693, 0.4682], ["Mn", "2i", 0.1962, 0.0962, 0.9793], ["Se", "2i", 0.1796, 0.5249, 0.1827], ["Se", "2i", 0.2967, 0.7389, 0.6825], ["Cl", "2i", 0.4355, 0.851, 0.169], ["O", "2i", 0.0825, 0.2762, 0.7772], ["O", "2i", 0.0916, 0.8938, 0.5997], ["O", "2i", 0.125, 0.3156, 0.1863], ["O", "2i", 0.1727, 0.8292, 0.8987], ["O", "2i", 0.1834, 0.5234, 0.3933], ["O", "2i", 0.4469, 0.8773, 0.6136]], "relaxed_in": "r²SCAN+U (U = 1.7 eV on Mn)", "starting_structure": "a measured one from the Crystallography Open Database"}, "ground_state": {"method": "r²SCAN+U", "program": "our DFT code", "energy_above_hull_meV_per_atom": 0, "magnetic_order_without_4f_moments": "ferromagnetic", "kind_of_order_is_decided_in_this_method": false}, "notes_on_the_results": {"notes": ["The optical frequencies at Γ are without the shift of the longitudinal modes, which takes none above the highest.", "The zone's boundary is listed only where a wave doubles the cell. The softest mode there has 32% of its kinetic energy on Sm, 29% on Se, 16% on O and 16% on Mn.", "The forces are those of its calculated ferromagnetic order at 0 K.", "The remaining notes are on the crystal's structure and ground state.", "The magnetic order is undecided, since the lowest states are too close to rank with confidence.", "The gap depends on the order: in r²SCAN+U and on the same k-points, another state, with opposed spins and no net moment, has a gap that is 0.06 eV wider."]}, "run_times": {"this_property": ["Our DFT code, r²SCAN+U single point, 298 runs (spin-polarised): from 11 s (22 atoms, 32 k-points) to 1.8 min (44 atoms, 16 k-points) on 16 vCPUs, summing to 3.7 h.", "Our DFT code, PBEsol+U single point, 2 runs (22 atoms, spin-polarised): 22 s (36 k-points) and 33 s (120 k-points) on 16 vCPUs.", "Our DFT code, PBEsol+U relaxation (22 atoms, 36 k-points, spin-polarised, 8 steps): 66 s on 16 vCPUs (AMD EPYC).", "Our DFT code, PBEsol+U single point with band energies, 3 runs (22 atoms, 120 k-points, spin-polarised): from 34 s (bands at 30 k-points) to 2.5 min (bands at 126 k-points) on 16 vCPUs, summing to 4.6 min.", "Our DFT code, PBEsol+U DFPT permittivity and Born charges with their ground state (22 atoms, 36 k-points, 4×4×4 k-mesh for the field's response in a reduced basis, spin-polarised): 6.8 min on 16 vCPUs (Intel Xeon).", "phonopy, phonon spectrum and thermal properties from given force constants (22 atoms): 27 s on 4 vCPUs (Intel Xeon).", "phonopy, phonon density of states from given force constants (22 atoms): 10 s on 4 vCPUs (Intel Xeon).", "phonopy, phonon dispersion from given force constants (22 atoms): 2 s on 4 vCPUs (Intel Xeon).", "Together these used 62 vCPU-hours."]}}